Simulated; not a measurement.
{"formula": "Zr2NiPt9", "space_group": "P4/mmm", "property": "magnetocrystalline anisotropy and orbital moments", "method": {"name": "r²SCAN with spin–orbit coupling, by second variation with a local stand-in for r²SCAN's exchange–correlation kernel in the spins' response", "program": "dft", "known_error": "On 20 ferromagnetic metals in our tests, given their measured structures and orders, it had the measured easy direction for 15 and the anisotropy constant within a factor of two for 10, but another order can reverse its sign."}, "notes": ["In the calculated order, spins are opposed in half of the Ni–Ni pairs at 3.98 Å and in all at 5.62 Å. The real crystal's pattern can be another.", "Orbital moments are means over a site's atoms, within atomic spheres, in second variation, and positive where parallel to the atom's spin.", "With so heavy an element, second variation can be a third off a self-consistent result.", "The finest k-mesh has 4,050 points, with 204 empty bands and a smearing of 0.1 eV.", "The anisotropy is for 0 K, and includes the dipolar energy. We haven't tested the orbital moments against measurements.", "The remaining notes are on the crystal's structure and ground state.", "r²SCAN can give a metal moments that are too large, or that the real one lacks, and can choose the wrong order."], "structure": {"cell": {"a": 3.976, "c": 11.902}, "sites": [["Zr", "2g", 0, 0, 0.3254], ["Ni", "1a", 0, 0, 0], ["Pt", "1c", 0.5, 0.5, 0], ["Pt", "2e", 0, 0.5, 0.5], ["Pt", "2h", 0.5, 0.5, 0.331], ["Pt", "4i", 0, 0.5, 0.1611]], "relaxed_in": "r²SCAN", "starting_structure": "a calculated one from the Alexandria database"}, "values": {"anisotropy_constant_MJ_per_m3": 0.11, "anisotropy_energy_meV_per_magnetic_atom": 0.13, "easy_axis": "b", "hard_axis": "c", "direction_is_clear_of_the_k_point_error": false, "orbital_moments_μB": {"spins along b": {"Ni": 0.055}, "spins along a": {"Ni": 0.077}}}, "ground_state": {"method": "r²SCAN", "program": "dft", "energy_above_hull_meV_per_atom": 11, "magnetic_order": "antiferromagnetic"}, "notes_on_the_results": {"notes": ["Spin–orbit coupling is added to the collinear state by second variation. In r²SCAN the spin moments within atomic spheres are Ni ±1.33 μB.", "The easiest direction comes out as b. Spins along a cost 0.130 meV per magnetic atom more, and along c, the hardest, 0.162. The barrier between the first two is K = 0.111 MJ/m³, to within about 0.155 from the k-points and their smearing. K is too near its error, so which direction is easier isn't settled. The order has less symmetry than the crystal, and this is for the domain whose spins are reversed by the shortest step along b and kept by that along a.", "In meV per magnetic atom, the energy along a less that along b is made of +0.141 from spin–orbit coupling in second variation and −0.011 from the dipolar fields of every atom's moment (without a sample's shape). Half the change in each element's spin–orbit energy is Zr −0.002, Ni +0.017, Pt +0.130. That splits what two elements cause together equally between them, and would add up to the first part if second order were exact."]}, "run_times": {"this_property": ["r²SCAN single point with force-theorem magnetic anisotropy, 2 runs (24 atoms, 150 k-points, spin-polarised): 1.9 min and 8.5 min (1,200-point k-mesh for the non-self-consistent bands) on 16 vCPUs (AMD EPYC).", "r²SCAN single point with force-theorem magnetic anisotropy (24 atoms, 150 k-points, 4,050-point k-mesh for the non-self-consistent bands, spin-polarised): 16 min on 32 vCPUs (AMD EPYC).", "pymatgen, Ewald sums of magnetic dipoles: 1 s on 4 vCPUs (AMD EPYC).", "Together these used 11 vCPU-hours."]}}